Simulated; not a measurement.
{"formula": "Hf2ZrPd4Si4", "space_group": "Immm", "property": "optical response and colour of a metal", "method": {"name": "r²SCAN", "program": "dft", "known_error": "In our tests on 21 metals, its reflectance near 633 nm missed the measured one by 4 percentage points in the median, but by 19 to 28 in copper, TiN and AuAl₂, and in an earlier test by 38 in VN."}, "notes": ["The spectrum is that of independent particles, without local fields or spin–orbit coupling. The free electrons' damping isn't calculated, but taken as 0.1 eV. The transitions between bands are smeared by 0.1 eV, and their lifetimes, which would smooth peaks and dips, are left out.", "A reflectance is a flat surface's at normal incidence, and the colour is that of its mirror reflection in daylight. They and ε are means over polarisations. The film is free-standing and has that mean ε, and the sunlight is AM1.5G. The sphere is far smaller than the wavelength, and a value for a range is a mean over photon energy.", "The lowest plasmon is taken as the first energy at which ε₁ rises through zero with an ε₂ under 2, or under 5 if that zero is sharp. The strongest peak of energy loss can lie far higher. Over 8 eV ε₁ often grazes zero, so the plasmon can be many eV wide, and another zero could have counted. Its energy hasn't been tested against measurement."], "structure": {"cell": {"a": 3.966, "b": 6.778, "c": 13.045}, "sites": [["Hf", "4i", 0, 0, 0.3785], ["Zr", "2b", 0, 0.5, 0.5], ["Pd", "8l", 0, 0.2039, 0.1738], ["Si", "4g", 0, 0.3158, 0], ["Si", "4j", 0.5, 0, 0.2147]], "relaxed_in": "r²SCAN", "starting_structure": "a calculated one from the Open Quantum Materials Database"}, "values": {"unscreened_plasma_energy_of_free_electrons_eV": 1.83, "least_unscreened_plasma_energy_over_polarisations_eV": 1.25, "polarisation_of_plasmon_and_onset": "along a", "lowest_plasmon_eV": 18.55, "interband_onset_eV": null, "reflectance_percent": {"450 nm": 49, "550 nm": 46, "633 nm": 50, "650 nm": 51}, "permittivity_at_633_nm": {"ε1": 4.7, "ε2": 19}, "interband_ε2": {"0.5 eV": 66, "0.75 eV": 33, "1 eV": 28, "1.25 eV": 27, "1.5 eV": 26, "2 eV": 19, "3 eV": 15, "5 eV": 9.0}, "colour_CIELAB": {"L*": 74, "a*": 3, "b*": -2, "C*": 3}, "sunlight_absorbed_by_an_opaque_piece_percent": 48, "daylight_through_a_10_nm_film_percent": 26, "width_of_hyperbolic_range_eV": 0.0, "absorption_of_a_small_sphere_in_water_um2_per_um3": {"400 to 700 nm": 13, "700 to 1350 nm": 4.6}, "mean_interband_ε2_from_800_to_2500_nm": 33}, "ground_state": {"method": "r²SCAN", "program": "dft", "energy_above_hull_meV_per_atom": 11, "magnetic_order": "none"}, "notes_on_the_results": {"notes": ["The free electrons' plasma energy is 1.83 eV (2.3 along a, 1.8 along b and 1.3 along c). The plasmon is given for light polarised along a, where the crystal conducts best. That polarisation's ε₁ first rises through zero at 0.34 eV, but with an ε₂ of 65 that is too damped to count as a plasmon. The lowest zero that is sharp, or has little loss, is the plasmon at 18.55 eV.", "For light polarised along a, the ε₂ of the transitions between bands is already over 1 at 0.3 eV, the lowest energy that is looked at, so no onset is given. A clear window, in which it stays under 1 just above the plasmon, is looked for only where the plasmon lies under 5 eV.", "At 633 nm, depending on the polarisation, it reflects 49% along a, 49% along b and 52% along c, a contrast of 3 points.", "The absorption of a small sphere of it in water has no strong, clear peak between 0.5 and 5 eV, but rises to 45 μm² per μm³ by 5 eV. The sphere's plasmon needs ε₁ near −3.5 and a small ε₂.", "From 5.18 eV to 6.81 eV, ε₁ is negative for one polarisation and positive for another, and that is the widest of several such stretches. But to count as hyperbolic it has to be larger in size than ε₂ in both, and no such range is 0.05 eV wide. Within that stretch it comes nearest at 5.44 eV, where ε is 1.9 + 9.9i along a, 2.4 + 8.5i along b and −2.0 + 9.3i along c."]}, "run_times": {"this_property": ["r²SCAN single point with independent-particle optics (11 atoms, 432 k-points, 165 bands, k·p interpolation between the k-points): 2.7 min on 4 vCPUs (AMD EPYC)."]}}